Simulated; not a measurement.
{"formula": "Ba2Pt3RuO12", "space_group": "R-3m", "property": "orbital make-up of the electronic states", "method": {"name": "r²SCAN, with Löwdin's projections of the states", "program": "our DFT code", "known_error": "In our tests on 61 crystals, our DFT code and VASP agreed within 0.05 eV on a centre and 1 point on a share nine times in ten, but another choice of orbitals often changes a share by 10 to 60% of itself, and typically moves a centre by 0.1 eV, or by 0.3 for an early metal's d and 0.7 for a metal's p."}, "notes": ["Our DFT code projects the states on free atoms' orbitals, made orthogonal by Löwdin's method, and our own script averages over energy, so counts and shares are approximate.", "A shell's centre is the mean energy of the middle 80% of its filled states, over all its element's atoms, and its marks are the means around their 10% and 90% points. Its count includes its share of the bonds, so a formally empty shell has one too.", "What a shell has below the lowest energy that is counted, as in the 2s bands of N, O and F, is left out, so its count can be short.", "Energies are from the Fermi level, and states are counted down to −12 eV, or −17 for Ba 5p. A shell may have gaps between its marks, so its centre is a mean and needn't be a level. Weight in a distant band can pull a mark far out, and the centre too.", "Densities of states are of both spins, and are converged to about 5%, except beside narrow peaks and in dips. Those at the Fermi level are averaged over about 0.1 eV, so beside a steep edge they take in its tail.", "The rest of the states lies in shells that aren't named, such as most elements' outer s, or in no orbital, as between the atoms. Most metals' empty p shells aren't projected on, so their neighbours' counts and shares take in part of that weight.", "The empty d shell of Ba is projected on for the shares, and not for the counts.", "The d shell of Ba is wide enough to take in part of the neighbours' states, so its weight at the Fermi level can be too high.", "These states are calculated without spin–orbit coupling, which would split Ba 5p and Pt 5d.", "The remaining notes are on the crystal's structure and ground state.", "Without a U, r²SCAN can turn an insulating oxide or halide with moments into a metal.", "The magnetic orders were compared without spin–orbit coupling, which is strong on Ru, and can change which is lowest.", "r²SCAN can give a metal moments that are too large, or that the real one lacks, and can choose the wrong order."], "structure": {"cell": {"a": 7.026, "c": 17.47}, "sites": [["Ba", "6c", 0, 0, 0.3528], ["Pt", "9d", 0.5, 0, 0.5], ["Ru", "3a", 0, 0, 0], ["O", "18h", 0.13, 0.87, 0.9419], ["O", "18h", 0.1343, 0.8657, 0.2041]], "relaxed_in": "r²SCAN", "starting_structure": "a calculated one from the Alexandria database"}, "values": {"filled_shells": {"Ba 5p": {"electrons_per_atom": 5.9, "centre_eV": -12.16, "lower_mark_eV": -12.4, "upper_mark_eV": -12.0}, "Pt 5d": {"electrons_per_atom": 7.3, "centre_eV": -4.49, "lower_mark_eV": -7.5, "upper_mark_eV": -0.8}, "Ru 4d": {"electrons_per_atom": 5.4, "centre_eV": -5.11, "lower_mark_eV": -8.0, "upper_mark_eV": -1.0}, "O 2p": {"electrons_per_atom": 4.9, "centre_eV": -3.47, "lower_mark_eV": -7.1, "upper_mark_eV": -0.9}}, "states_at_the_fermi_level_per_eV_per_atom": 0.34, "mean_states_per_eV_per_atom_in_ranges_from_the_fermi_level": {"−1.5 to 0 eV": 0.66, "−0.3 to 0 eV": 0.29, "0 to 0.3 eV": 0.54, "0 to 1.5 eV": 0.22}, "shares_at_the_fermi_level_percent": {"O 2p": 53, "Pt 5d": 25, "Ru 4d": 16, "Ba 5d": 3, "the rest": 3}, "states_at_the_fermi_level_per_eV_per_atom_of_its_element": {"Ba 5d": 0.08, "Pt 5d": 0.51, "Ru 4d": 0.98, "O 2p": 0.27}}, "ground_state": {"method": "r²SCAN", "program": "our DFT code", "energy_above_hull_meV_per_atom": 62, "magnetic_order": "ferromagnetic"}, "notes_on_the_results": {"notes": ["Within 1.5 eV of the Fermi level the density of states, per eV and atom and averaged over about 0.1 eV, is highest (1.06) at −1.00 eV. It stays above half of that from −2.98 to −0.63 eV, which reaches beyond those 1.5 eV. Within 1.5 eV of the Fermi level it is lowest (0.000) at the upper end of that range."]}, "run_times": {"this_property": ["Our DFT code, r²SCAN single point with density of states, 2 runs (18 atoms, 6×6×6 k-mesh, 12×12×12 k-mesh for the density of states, spin-polarised): 3.0 to 3.1 min each on 16 vCPUs (AMD EPYC).", "Of these, the runs added for the analysis of the shells (methods run: r²SCAN) used 47 vCPU-minutes.", "Of these, the runs added for the analysis of the Fermi level (methods run: r²SCAN) used 50 vCPU-minutes.", "A calculation may also rest on runs that weren't added for it."]}}